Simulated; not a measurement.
{"material": "amorphous Hf₆₀Al₁₆Zr₁₆La₈ oxide", "nominal_atomic_percent": {"Al": 5.56, "Hf": 20.83, "La": 2.78, "O": 65.28, "Zr": 5.56}, "how_its_cells_were_made": "The learned potential PET-MAD-S 1.6 cooled 6 melts of about 99 atoms (starting temperature 4100 to 4500 K) at 91 to 99 K/ps, with its pressure corrected to DFT's, to 45% of their starting temperature, and then to 300 K in a few ps. VASP, in r²SCAN+rVV10 without spin, then relaxed each glass's atoms and volume at 0 K. Springs kept the hot anions from pairing. So fast a quench leaves more disorder than a real glass has, and the composition may really crystallise or unmix.", "cell": "Number 3 of 6. One cell's values scatter about the glass's.", "atoms_in_the_cell": {"Al": 5, "Hf": 20, "La": 3, "O": 64, "Zr": 6}, "structure": {"method": "A learned potential's quench, last relaxed in r²SCAN+rVV10 by our DFT code.", "cubic_cell_side_angstrom": 10.653, "positions_angstrom": {"Al": [[0.29, 5.23, 6.83], [5.9, 3.82, 9.53], [5.56, 3.97, 6.84], [3.13, 5.89, 6.05], [6.79, 1.4, 6.03]], "Hf": [[0.93, 8.39, 7.97], [3.91, 1.29, 7.58], [1.16, 0.28, 5.7], [9.08, 2.18, 7.59], [3.92, 8.68, 7.87], [7.96, 0.08, 3.25], [9.4, 7.76, 5.59], [8.45, 4.5, 5.21], [5.25, 6.69, 0.38], [0.39, 9.71, 2.66], [9.56, 8.42, 10.49], [7.91, 7.45, 2.38], [2.9, 4.55, 1.36], [5.29, 9.81, 0.47], [0.19, 5.13, 10.39], [5.09, 2.25, 1.34], [3.35, 8.38, 3.7], [2.15, 7.74, 0.49], [8.11, 1.07, 0.23], [0.85, 6.25, 3.42]], "La": [[1.16, 0.66, 9.94], [8.12, 4.21, 1.52], [3.07, 2.98, 4.49]], "O": [[6.42, 4.54, 5.39], [4.03, 5.06, 4.73], [0.68, 0.89, 1.68], [0.65, 9.22, 0.69], [1.28, 5.96, 1.31], [10.02, 7.79, 3.54], [10.29, 9.6, 8.98], [10.34, 6.9, 7.3], [2.97, 1.2, 5.88], [6.85, 2.63, 10.6], [7.69, 8.8, 3.87], [10.38, 5.74, 5.09], [3.33, 6.23, 10.33], [9.51, 4.16, 7.02], [5.33, 7.51, 3.91], [10.35, 3.71, 1.1], [2.29, 10.08, 7.44], [9.26, 3.72, 3.56], [4.12, 9.14, 5.45], [8.13, 2.46, 5.7], [9.26, 6.76, 1.05], [4.11, 5.97, 2.13], [6.46, 8.27, 1.22], [0.46, 7.2, 9.81], [1.52, 4.3, 3.1], [1.68, 7.97, 2.54], [6.26, 5.62, 9.64], [7.53, 0.79, 7.54], [6.59, 5.92, 1.69], [5.97, 3.46, 2.77], [7.12, 10.24, 10.04], [8.67, 1.69, 2.06], [4.69, 3.96, 0.28], [5.14, 8.4, 9.62], [8.87, 9.62, 1.52], [8.05, 6.33, 6.35], [9.47, 1.68, 9.6], [1.94, 3.86, 10.41], [6.34, 0.51, 1.78], [2.5, 8.85, 9.46], [4.67, 3.01, 8.51], [1.92, 4.59, 6.38], [3.35, 2.68, 2.17], [5.78, 7.99, 7.16], [5.13, 10.4, 7.86], [5.26, 2.28, 6.23], [0.96, 1.97, 4.47], [6.56, 0.21, 4.77], [2.34, 6.89, 4.65], [4.22, 0.81, 0.1], [0.25, 9.05, 6.11], [4.25, 5.11, 7.29], [6.96, 3.94, 7.99], [3.84, 8.71, 1.49], [10.61, 1.22, 7.02], [2.28, 2.17, 8.42], [2.65, 7.24, 7.23], [8.97, 4.89, 9.74], [7.82, 5.91, 3.72], [1.96, 9.97, 3.95], [8.0, 9.02, 6.42], [0.84, 4.9, 8.51], [9.81, 0.06, 3.97], [8.11, 7.79, 9.11]], "Zr": [[7.96, 5.83, 8.34], [7.04, 9.37, 8.19], [2.73, 4.14, 8.52], [6.11, 8.78, 5.29], [5.66, 5.37, 3.6], [0.05, 2.53, 2.78]]}}, "density": {"method": "The volume that VASP's r²SCAN+rVV10 gave after the learned potential's quench.", "known_error": "It was 4% from the measured density (root mean square) in 45 oxide glasses and dense films.", "g_per_cm3": 7.82}, "thermal_conductivity": {"method": "Calculated by the harmonic theory of Allen and Feldman, in r²SCAN+rVV10 without spin, by our plane-wave PAW DFT code. That relaxed the cell's atoms again at its volume, to 0.003 eV/Å, and found its force constants by perturbation theory, at 500 eV and Γ. They were interpolated to 4×4×4 wavevectors, with the long-ranged forces of the Born charges. A mode's diffusivity sums its couplings to the others by the heat flux, and we gave that sum's delta function a Gaussian's standard deviation of 1.2 meV, which is four spacings of the lower half of the modes. The modes have Bose–Einstein statistics, and the structure is frozen at every temperature. Anharmonicity, the long free paths of sound waves, any electrons' heat and a film's interfaces are left out.", "known_error": "It usually reads low, and it failed its check on films. For about 55 bulk oxide glasses at room temperature, it gave a median 0.8 of the measured value, and 0.65 to 1.1 for eight in ten. About a quarter of those were measured as diffusivities, which we multiplied by our own heat capacities. For 19 oxide and nitride films the median was 0.8 too, but that range was 0.5 to 1.6, and it predicted the changes between one laboratory's films no better than assuming none. In–Zn and In–Ga–Zn oxides read 0.45 to 0.75, and no oxide of Hf or Zr could be checked. Other temperatures are nearly unchecked, and the cold values can be much lower still, as Si₃N₄'s was at 100 K.", "at_300_k_w_per_m_k": 0.848, "along_x_y_and_z_at_300_k_w_per_m_k": [0.851, 0.79, 0.902], "by_temperature_w_per_m_k": {"100 K": 0.398, "150 K": 0.56, "200 K": 0.687, "250 K": 0.78, "300 K": 0.848, "400 K": 0.933, "500 K": 0.981, "600 K": 1.01}}, "dielectric_response": {"method": "Perturbation theory in r²SCAN+rVV10 by our DFT code, on a shifted 2×2×2 mesh, with the ions' part from the harmonic modes at Γ. One soft mode can dominate that part in a cell.", "known_error": "These weren't themselves checked against measurements. In 356 oxide cells both constants were a median 2% above those of a method in VASP, whose static constant erred by about 25% against measured oxides. That one was 1.6 to 1.8 times too high for five of nine films with much La or Zr, and only 0.4 to 0.6 of the four highest measured constants, those of Nb₂O₅, SrTa₂O₆, LaLuO₃ and a bismuth borate.", "electronic_dielectric_constant": 4.28, "static_dielectric_constant": 22.8, "mean_born_charges_e": {"Al": 3.03, "Hf": 4.89, "La": 4.24, "O": -2.44, "Zr": 5.11}}, "run_times": ["r²SCAN+rVV10 relaxation, perturbation theory with a field and Allen–Feldman sums in our DFT code (98 atoms): 683 s on 16 vCPUs (AMD EPYC)."]}